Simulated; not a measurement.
{"formula": "PrYbS3", "space_group": "Cmcm", "property": "a calculation that gave no result", "of": {"calculation": "small strains"}, "method": {"name": "small strains, for the crystal as relaxed in r²SCAN", "program": "Our DFT code for the ground state"}, "notes": ["The remaining notes are on the crystal's structure and ground state.", "One compound that might be among its lowest competing phases, Pr₄Yb₁₁S₂₂ (structure by analogy, space group C2/m, with 37 atoms in its primitive cell), went uncalculated, so the energy above the hull may be too low.", "Pr is calculated as trivalent, with its 4f electrons held in the core, so their moment and levels are left out. Its PAW file is pslibrary's, regenerated with an added f projector that was set by agreement with VASP.", "r²SCAN binds trivalent Yb too weakly, by about 0.6 eV for each Yb atom beyond its usual error, and divalent YbCl₂ by 0.4, in our tests against measurement. It also puts Yb's filled 4f levels too high, which narrows the gap of a compound of divalent Yb or closes it.", "The ground state's values with spin–orbit coupling are our DFT code's without it, plus the changes that VASP finds in r²SCAN, since our DFT code can't add it with our PAW files that hold 4f electrons in the core.", "r²SCAN can give a metal moments that are too large, or that the real one lacks, and can choose the wrong order."], "caution": "The crystal's structure or ground state is in some doubt; see the notes after the results.", "structure": {"cell": {"a": 3.918, "b": 12.61, "c": 9.549}, "sites": [["Pr", "4c", 0, 0.2531, 0.25], ["Yb", "4a", 0, 0, 0], ["S", "4c", 0, 0.915, 0.25], ["S", "8f", 0, 0.3574, 0.5644]], "relaxed_in": "r²SCAN", "starting_structure": "a calculated one from the Materials Project"}, "ground_state": {"method": "r²SCAN", "program": "our DFT code", "energy_above_hull_meV_per_atom": 16, "magnetic_order_without_the_4f_moments_of_Pr": "antiferromagnetic"}, "notes_on_the_results": {"notes": ["A strained cell's electrons did not reach self-consistency.", "The remaining notes are on the crystal's structure and ground state.", "One structure of this formula that might lie lower, PrYbS₃ (structure by analogy, space group P2_1/m, with 40 atoms in its primitive cell), went uncalculated, so the energy above the hull may be too low.", "With an open 4f shell on Yb, the crystal may really have a gap: in our tests r²SCAN left none in NaYbS₂, to which HSE06 gave 2.2 eV.", "Spin–orbit coupling takes the ground state's density of states at the Fermi level from 0.15 to 0.23 per eV per atom."]}, "run_times": {"this_calculation": ["Our DFT code, r²SCAN relaxation in a fixed cell for the elastic constants, with its SCF unconverged, 17 runs (20 atoms, 392 k-points, spin-polarised): 22 to 85 min each on 16 vCPUs (AMD EPYC), summing to 13 h.", "Our DFT code, r²SCAN relaxation in a fixed cell for the elastic constants, 6 runs (20 atoms, 392 k-points, spin-polarised): from 25 min (7 steps) to 82 min (5 steps) on 16 vCPUs (AMD EPYC), summing to 4.7 h.", "Together these used 278 vCPU-hours."]}}